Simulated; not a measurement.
{"formula": "RbLiI2Br6", "space_group": "P1", "property": "electric field gradients and quadrupole couplings", "method": {"name": "r²SCAN+rVV10", "program": "dft", "known_error": "In our tests on 74 crystals, none a known magnet or with a U, 83 quadrupole couplings lay typically 10% from the measured ones, but small ones can be far off, and in four salts with nearly degenerate d orbitals Fe's Mössbauer splittings were mostly 1.6 to 3 times too large."}, "notes": ["The gradients are for atoms at rest. Vzz is the tensor's principal value of largest size. A coupling is the size of eQVzz/h, for the isotope's tabulated quadrupole moment Q (Stone, IAEA, INDC(NDS)-0833, 2021). A site's number counts its element's sites in the structure's order.", "Spin–orbit coupling is left out, which can move the gradients at and beside I. In our tests it moved some heavy elements' by next to nothing, and Bi's in Bi₂Se₃ by over half.", "The remaining notes are on the crystal's structure and ground state.", "Without a U, r²SCAN+rVV10 can turn an insulating oxide or halide with moments into a metal.", "r²SCAN+rVV10 can give a metal moments that are too large, or that the real one lacks, and can choose the wrong order."], "caution": "Some of these results are doubtful; see the notes after them.", "structure": {"cell": {"a": 6.065, "b": 8.065, "c": 8.389, "alpha": 68.23, "beta": 81.04, "gamma": 67.68}, "sites": [["Rb", "1a", 0, 0, 0], ["Li", "1a", 0.5671, 0.4348, 0.4785], ["I", "1a", 0.3379, 0.2167, 0.2687], ["I", "1a", 0.6544, 0.7936, 0.7151], ["Br", "1a", 0.1614, 0.7833, 0.7053], ["Br", "1a", 0.1857, 0.559, 0.3091], ["Br", "1a", 0.5164, 0.8716, 0.2335], ["Br", "1a", 0.4805, 0.1423, 0.7458], ["Br", "1a", 0.8148, 0.4433, 0.6955], ["Br", "1a", 0.8249, 0.2379, 0.284]], "relaxed_in": "r²SCAN+rVV10", "starting_structure": "a calculated one from the Alexandria database"}, "values": {"sites": {"Rb": {"Vzz_1e21_V_per_m2": 1.46, "asymmetry": 0.74, "isotope": "87Rb", "quadrupole_coupling_size_MHz": 4.73, "highest_NQR_line_MHz": 2.57}, "Li": {"Vzz_1e21_V_per_m2": -0.09, "asymmetry": 0.49, "isotope": "7Li", "quadrupole_coupling_size_MHz": 0.088, "highest_NQR_line_MHz": 0.046}, "I1": {"Vzz_1e21_V_per_m2": 123, "asymmetry": 0.98, "isotope": "127I", "quadrupole_coupling_size_MHz": 2044, "highest_NQR_line_MHz": 542}, "I2": {"Vzz_1e21_V_per_m2": 128, "asymmetry": 0.88, "isotope": "127I", "quadrupole_coupling_size_MHz": 2130, "highest_NQR_line_MHz": 574}, "Br1": {"Vzz_1e21_V_per_m2": 53.5, "asymmetry": 0.12, "Vzz_axis": "along a (towards a neighbouring I)", "isotope": "79Br", "quadrupole_coupling_size_MHz": 399, "highest_NQR_line_MHz": 200}, "Br2": {"Vzz_1e21_V_per_m2": 47.2, "asymmetry": 0.28, "Vzz_axis": "towards a neighbouring I", "isotope": "79Br", "quadrupole_coupling_size_MHz": 352, "highest_NQR_line_MHz": 178}, "Br3": {"Vzz_1e21_V_per_m2": 49.2, "asymmetry": 0.15, "Vzz_axis": "towards a neighbouring I", "isotope": "79Br", "quadrupole_coupling_size_MHz": 367, "highest_NQR_line_MHz": 184}, "Br4": {"Vzz_1e21_V_per_m2": 45.5, "asymmetry": 0.13, "Vzz_axis": "towards a neighbouring I", "isotope": "79Br", "quadrupole_coupling_size_MHz": 339, "highest_NQR_line_MHz": 170}, "Br5": {"Vzz_1e21_V_per_m2": 47.7, "asymmetry": 0.27, "Vzz_axis": "towards a neighbouring I", "isotope": "79Br", "quadrupole_coupling_size_MHz": 356, "highest_NQR_line_MHz": 180}, "Br6": {"Vzz_1e21_V_per_m2": 48.1, "asymmetry": 0.3, "Vzz_axis": "along a", "isotope": "79Br", "quadrupole_coupling_size_MHz": 359, "highest_NQR_line_MHz": 182}}}, "ground_state": {"method": "r²SCAN+rVV10", "program": "dft", "energy_above_hull_meV_per_atom": 81, "magnetic_order": "ferromagnetic", "kind_of_order_is_decided_in_this_method": false}, "notes_on_the_results": {"notes": ["The run for the nuclei lost most of the crystal's weak moments, so its values aren't those of the magnetic state.", "At Br1, a coarser mesh of k-points changes the gradient by 7%.", "At Br6, a coarser mesh of k-points changes the gradient by 8%.", "By Löwdin's projections, Br1's p orbital along the axis of Vzz holds 1.46 electrons, and the two across it 1.97 each on average; Br3's p orbital along the axis of Vzz holds 1.50 electrons, and the two across it 1.95 each on average; Br6's p orbital along the axis of Vzz holds 1.54 electrons, and the two across it 1.95 each on average. These counts move charge from anions to cations, so they compare only between sites with like neighbours, and to about 0.03 electron. In our tests such counts followed large changes of a gradient, but not always those of about 10%.", "At Rb, Li, I1 and I2, a coarser mesh of k-points may change the gradient by up to a quarter, or by 0.04 × 10²¹ V/m² where it is small.", "Where the asymmetry is near 1, Vzz's sign and axis say little.", "The remaining notes are on the crystal's structure and ground state.", "The crystal's relaxation moved far from the starting structure.", "The magnetic order is undecided, since no order with opposed spins was tried."]}, "run_times": {"this_property": ["r²SCAN+rVV10 single point with electric field gradients, 2 runs (10 atoms, spin-polarised): 5.0 min (616 k-points) and 10 min (1,260 k-points) on 16 vCPUs (Intel Xeon).", "r²SCAN+rVV10 single point (10 atoms, 280 k-points, spin-polarised): 4.1 min on 16 vCPUs (Intel Xeon).", "Together these used 5.2 vCPU-hours."]}}